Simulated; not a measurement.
{"formula": "RuIr3", "space_group": "Pm-3m", "property": "Mössbauer parameters", "of": {"nucleus": "193Ir"}, "method": {"name": "r²SCAN", "program": "dft", "known_error": "These runs use's own PAW data, which differ from the ground state's."}, "notes": ["Spin–orbit coupling is left out, which can move the gradients at and beside Ir. In our tests it moved some heavy elements' by next to nothing, and Bi's in Bi₂Se₃ by over half."], "values": {"sites": {"Ir": {"isomer_shift_mm_per_s": 0.42, "quadrupole_splitting_mm_per_s": 0.06, "Vzz_1e21_V_per_m2": 0.38, "asymmetry": 0, "Vzz_axis": "along ⟨100⟩"}}}, "structure": {"cell": {"a": 3.827}, "sites": [["Ru", "1a", 0, 0, 0], ["Ir", "3c", 0, 0.5, 0.5]], "relaxed_in": "r²SCAN", "starting_structure": "a calculated one from the Alexandria database"}, "ground_state": {"method": "r²SCAN", "program": "dft", "energy_above_hull_meV_per_atom": 3, "magnetic_order": "none"}, "notes_on_the_results": {"notes": ["The parameters are for atoms at rest. Velocities are for the γ ray of 73 keV. The splitting has the sign of eQVzz, for the ground level's tabulated quadrupole moment Q of +751 mb (Stone, IAEA, INDC(NDS)-0833, 2021).", "By Löwdin's projections in the DFT code, Ir's d orbitals hold 7.83 electrons, and dxy + dx²−y² − (dxz + dyz)/2 − dz² is +0.02, with z along the axis of Vzz. These counts move charge from anions to cations, so they compare only between sites with like neighbours, and to about 0.03 electron. A positive imbalance makes Vzz more positive, but uneven p orbitals, which aren't counted, often outweigh it.", "The isomer shift is against Ir metal, from the density at the nucleus by a straight line that is fitted to the measured shifts of 7 sites. So few sites make the known error itself unsure, and five of them are complex ions, which we calculated in salts of our own choice."]}, "run_times": {"this_property": ["r²SCAN single point with electric field gradients (4 atoms, 19,652 k-points): 85 s on 4 vCPUs (Intel Xeon).", "r²SCAN single point with electric field gradients on a coarser k-mesh as a check (4 atoms, 6,750 k-points): 15 s on 4 vCPUs (Intel Xeon).", "r²SCAN single point (4 atoms, 3,456 k-points): 10 s on 4 vCPUs (AMD EPYC).", "Together these used 7.3 vCPU-minutes."]}}